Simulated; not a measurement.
{"formula": "EuNpO4", "space_group": "C2/c", "property": "band gap", "method": {"name": "HSE06, without phonons or spin–orbit coupling", "program": "dft", "known_error": "We have no test on such magnets, and in our tests on four magnetic dioxides of actinides HSE06 missed the measured gap by 0.3 eV on average."}, "notes": ["The least direct gap is taken within one spin.", "HSE06's band edges were sought on its k-mesh, at points where the ground state's bands lie at or near their edges, and where its own levels pointed to a narrower gap. So a place that symmetry doesn't fix is usually taken from those bands, and is only rough.", "Spin–orbit coupling, which is left out, splits a partly filled f shell, and may change this gap markedly.", "Coordinates of k are in the reciprocal axes of the conventional cell.", "The remaining notes are on the crystal's structure and ground state.", "r²SCAN puts Eu's filled 4f levels too high, which narrows the gap of a compound of divalent Eu or closes it, and its volume can be 5% too small. It also binds trivalent Eu too weakly, by about 0.6 eV for each Eu atom beyond its usual error, in our test against measurement.", "A partly filled 5f shell has several states in r²SCAN, and a calculation can end in one that is up to 0.1 eV per atom above the lowest, with another gap and another ranking of the magnetic orders.", "The ground state's moments on neptunium are the spins alone, without the orbital moments that spin–orbit coupling brings. The real moments on neptunium, and their order, may be quite different, or they may vanish.", "r²SCAN puts the filled 5f levels of neptunium too high and the empty ones too low, so the real gap may be much wider than r²SCAN's, as it was by 1.5 to 2 eV in our tests of three dioxides.", "r²SCAN can choose the wrong magnetic order, or give one to a crystal that really has none."], "caution": "The crystal's structure or ground state is in some doubt; see the notes after the results.", "structure": {"cell": {"a": 11.797, "b": 5.44, "c": 5.474, "beta": 113.07}, "sites": [["Eu", "4e", 0, 0.2331, 0.25], ["Np", "4c", 0.25, 0.25, 0], ["O", "8f", 0.1251, 0.4595, 0.0557], ["O", "8f", 0.135, 0.0313, 0.6405]], "relaxed_in": "r²SCAN", "starting_structure": "a guess, made by putting other elements into another crystal's structure, and relaxing or resizing it with learned potentials"}, "values": {"band_gap_eV": 2.65, "gap_type": "indirect", "valence_top_at": "near k = (0, 0.33, 0)", "conduction_bottom_at": "zone-boundary point k = (1, 0, 0)", "least_direct_gap_eV": 2.7, "least_direct_gap_at": "Γ", "band_gap_with_spin_orbit_eV": null}, "ground_state": {"method": "r²SCAN", "program": "dft", "energy_above_hull_meV_per_atom": 0, "band_gap_eV": 0.08, "band_gap_with_spin_orbit_eV": 0.06, "magnetic_order": "ferromagnetic"}, "notes_on_the_results": {"notes": ["Both edges belong to the majority spin.", "HSE06 with spin–orbit coupling isn't set up here for magnets. The change that the coupling makes in r²SCAN would leave a gap of 2.63 eV, but what it does to this partly filled shell there needn't hold in HSE06.", "The remaining notes are on the crystal's structure and ground state.", "Its Eu has a moment of about 6 μB, which marks it as trivalent, or nearly so. The real trivalent ion has no moment in its ground state, since its orbital moment, which is left out here, cancels its spin. r²SCAN also puts its one empty majority-spin 4f level at or just above the Fermi level, which closes any real gap or makes it far too narrow."]}, "run_times": {"this_property": ["HSE06 single point with band energies, 2 runs (12 atoms, 48 k-points, bands at 3 k-points, spin-polarised): 4.5 to 9.7 min each on 16 vCPUs (Intel Xeon).", "PBEsol+U single point, 2 runs (12 atoms, 16 k-points, spin-polarised): 30 to 63 s each on 4 vCPUs (Intel Xeon).", "PBEsol+U search for the lowest filling of the orbitals (12 atoms, 16 k-points, spin-polarised, light settings): 2.3 min on 4 vCPUs (Intel Xeon).", "Together these used 4.1 vCPU-hours."]}}